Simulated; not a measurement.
{"formula": "CsPuVCl6", "space_group": "P312", "property": "relaxed structure and formation energy", "method": {"name": "r²SCAN+U (U = 1 eV on Pu and 1 eV on V)", "program": "dft", "known_error": "On 18 oxides and halides of Np and Pu in our tests, each left out of the fit of its elements' energies, it missed measured formation enthalpies by 0.04 eV per atom on average, but, partly against estimated enthalpies, it put some halides 0.05 to 0.27 too low."}, "notes": ["A learned potential took the relaxation's first steps, and DFT finished it. No distortion of lower symmetry was looked for, except any that an order of spins or orbitals brings, so the crystal may be unstable against one.", "The values with spin–orbit coupling rest on a further run, with no atom moved and the spins started along c. All the others leave it out.", "The hull is built from a list of measured and predicted phases of these elements, in the same method. Most of those were relaxed by a learned potential and then loosely by DFT, which in a few left the potential's cell as it was.", "The energies of the metals with a U, and of O₂, F₂ and Cl₂, each have a shift that is fitted to measured formation enthalpies.", "The density takes Pu's mass number as 244.", "The formation energy is relative to bcc Cs, Pu's fitted energy, V's fitted energy and Cl₂'s fitted energy.", "Our list of phases has no other structure of this formula, so none was compared.", "The moments on plutonium are the spins alone, without the orbital moment, which opposes the spin and is usually as large or larger. The real moments on plutonium, and their order, may be quite different, or they may vanish. With five 5f electrons plutonium's real moment is about 1 μB at most, and with six it is zero, so a larger spin here doesn't mean a larger real moment.", "Plutonium has no stable isotope, so this crystal is radioactive.", "Its gap is called direct or indirect in the zone of the magnetic cell, which is twice as large as the crystal's primitive cell and folds its bands.", "The formation energy isn't corrected for spin–orbit coupling.", "In our tests on five chlorides and bromides, the gap in r²SCAN with a U was up to 1.5 eV too narrow.", "r²SCAN+U can choose the wrong magnetic order, or give one to a crystal that really has none."], "caution": "Some of these results are doubtful; see the notes after them.", "values": {"formation_energy_eV_per_atom": -2.14, "energy_above_hull_meV_per_atom": 42, "band_gap_eV": 1.54, "gap_is_direct": true, "least_direct_gap_eV": 1.54, "density_g_per_cm3": 3.38, "volume_Å3_per_atom": 35.01, "magnetic_order": "antiferromagnetic", "kind_of_order_is_decided_in_this_method": true, "net_moment_μB_per_formula_unit": 0.0, "band_gap_with_spin_orbit_eV": 1.72, "dimensions_of_bonding": 3, "is_polar": false, "nearest_neighbours_Å": {"V–Cl": 2.52, "Pu–Cl": 2.74, "Cs–Cl": 3.49}, "neighbours": {"Cs": "6 Cl at 3.49 Å [CsCl₆ octahedron, angles 76 to 107°]", "Pu": "6 Cl at 2.74 Å [PuCl₆ octahedron, angles 79 to 95°]", "V": "6 Cl at 2.52 Å [VCl₆ octahedron, angles 87 to 95°]", "Cl": "1 V at 2.52 Å, 1 Pu at 2.74 Å and 1 Cs at 3.49 Å"}, "shortest_distances_of_other_pairs_Å": {"Pu–V": 3.93}, "lowest_mixture_of_other_formulas": [{"formula": "CsVCl3", "space_group": "P6_3/mmc", "share_of_atoms": 0.556, "formation_energy_eV_per_atom": -1.959, "structure_is_from": "the Materials Project"}, {"formula": "PuCl3", "space_group": "P6_3/m", "share_of_atoms": 0.444, "formation_energy_eV_per_atom": -2.461, "structure_is_from": "the Materials Project"}], "energy_above_that_mixture_meV_per_atom": 42}, "structure": {"cell": {"a": 6.812, "c": 7.841}, "sites": [["Cs", "1a", 0, 0, 0], ["Pu", "1d", "1/3", "2/3", 0.5], ["V", "1f", "2/3", "1/3", 0.5], ["Cl", "6l", 0.3772, 0.0248, 0.3118]], "relaxed_in": "r²SCAN+U (U = 1 eV on Pu and 1 eV on V)", "before_relaxation": {"source": "a calculated one from the Alexandria database", "space_group": "P312", "cell": {"a": 6.79, "c": 7.862}, "sites": [["Cs", "1a", 0, 0, 0], ["Pu", "1d", "1/3", "2/3", 0.5], ["V", "1f", "2/3", "1/3", 0.5], ["Cl", "6l", 0.3823, 0.0311, 0.3126]]}}, "notes_on_the_results": {"notes": ["Through its 6 Cl, Pu shares edges with 3 V. Through its 6 Cl, V shares edges with 3 Pu. That count leaves out Cs.", "An order of the f orbitals strains the crystal by up to 0.2% and shifts atoms by up to 0.02 Å, which is averaged out in the structure that is given.", "Occupations of the f and d shells' natural orbitals, out of 1 for each spin, with U = 1 eV on Pu and 1 eV on V: Pu, majority 1.00, 0.99 × 4, 0.07 × 2 and minority 0.04 × 2, 0.03, 0.02, 0.01 × 2, 0.00; V, majority 0.99 × 2, 0.98, 0.15 × 2 and minority 0.12 × 2, 0.03 × 3. These 5f orbitals are found without spin–orbit coupling, which would mix them, so the real states are combinations of them.", "The electrons with a U may settle in several states, and this is the lowest that a search found in this cell. The orbitals with a U have less symmetry than the starting structure, and the atoms were free to follow."]}, "run_times": {"relaxation_and_ground_state": ["The learned potential PET-OMat, first guess at the structure, which DFT may not use (9 atoms): 11 s on 4 vCPUs (AMD EPYC).", "r²SCAN+U single point, 22 runs (spin-polarised): from 16 s (9 atoms, 3×3×3 k-mesh, light settings) to 1.9 min (9 atoms, 32 k-points) on 4 vCPUs, summing to 13 min.", "r²SCAN+U search for the lowest filling of the orbitals, 3 runs (spin-polarised, light settings): from 21 s (18 atoms, 9 k-points) to 3.9 min (9 atoms, 12 k-points) on 4 vCPUs, summing to 5.4 min.", "r²SCAN+U relaxation (9 atoms, 48 k-points, spin-polarised, 6 steps): 3.6 min on 4 vCPUs (AMD EPYC).", "r²SCAN+U relaxation, 5 runs (spin-polarised): from 1.9 min (9 atoms, 144 k-points, 5 steps) to 4.6 min (9 atoms, 32 k-points, 10 steps) on 16 vCPUs, summing to 16 min.", "r²SCAN+U single point with band energies, 3 runs (18 atoms, spin-polarised): from 23 s (12 k-points, bands at 10 k-points) to 84 s (72 k-points, bands at 34 k-points) on 16 vCPUs, summing to 2.5 min.", "r²SCAN+U+SOC single point with band energies, 2 runs (18 atoms, 12 k-points): 4.2 min (bands at 10 k-points) and 9.8 min (with a search for the band edges over many further k-points) on 16 vCPUs.", "Together these used 10 vCPU-hours."]}}